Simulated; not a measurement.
{"formula": "Sc3RuIr2", "space_group": "P-3m1", "property": "Bader charges", "method": {"name": "r²SCAN, with Bader's analysis of the density", "program": "our DFT code", "known_error": "In our tests on over 100 crystals, our DFT code's and VASP's mean charges of an element differed by 0.01 e in the median, and by about 0.3 e at most, in perchlorates, where our DFT code's match a calculation with all the electrons."}, "notes": ["Sites are numbered by element in the order of the structure's list, and are given only where an element's atoms differ by 0.05 e or more.", "A Bader charge is not an oxidation state: in a salt it's usually smaller, and in an alloy it also counts how the atoms share the space.", "Our own script averages the atoms' charges, and gives any maximum of the density on a bond between two like atoms of a non-metal or metalloid to those atoms.", "Electrons between the atoms, as in an electride, count as an atom's unless the density has a maximum there.", "The values leave out spin–orbit coupling."], "structure": {"cell": {"a": 4.53, "c": 11.09}, "sites": [["Sc", "2c", 0, 0, 0.2482], ["Sc", "2d", "1/3", "2/3", 0.0829], ["Sc", "2d", "1/3", "2/3", 0.5848], ["Ru", "2d", "1/3", "2/3", 0.8325], ["Ir", "1a", 0, 0, 0], ["Ir", "1b", 0, 0, 0.5], ["Ir", "2d", "1/3", "2/3", 0.3336]], "relaxed_in": "r²SCAN", "starting_structure": "a calculated one from the Alexandria database"}, "values": {"mean_charges_e": {"Sc": 1.58, "Ru": -1.18, "Ir": -1.78}, "charges_of_unlike_sites_e": {"Ir1": -1.96, "Ir2": -1.62, "Ir3": -1.77}, "mean_basin_volumes_Å3": {"Sc": 9.6, "Ru": 21.2, "Ir": 24.3}}, "ground_state": {"method": "r²SCAN", "program": "our DFT code", "energy_above_hull_meV_per_atom": 0, "magnetic_order": "none"}, "run_times": {"this_property": ["Our DFT code, r²SCAN single point with Bader charges (12 atoms, 605 k-points): 31 s on 4 vCPUs (AMD EPYC)."]}}